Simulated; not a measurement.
{"formula": "Y3Co7Ni2", "space_group": "R-3m", "property": "magnetocrystalline anisotropy and orbital moments", "method": {"name": "r²SCAN with spin–orbit coupling, in the projected form, by second variation, summed by tetrahedra, without the spins' canting", "program": "dft", "known_error": "On 20 ferromagnetic metals in our tests, given their measured structures and orders, it had the measured easy direction for 16 and the anisotropy constant within a factor of two for 10, but another order can reverse its sign. r²SCAN has no unique form for spins that can tilt. On 60 random magnets with small cells, in the DFT code but with smearing, older PAW data and coarser k-meshes, the spin–orbit part in its multicollinear form, which we trust less, differed from the projected form's by a median of 21%, and had the other sign for 6."}, "notes": ["The anisotropy field is 2K/M, the magnetic hardness is √(K/μ₀M²), and the bound on the energy product is for a coercivity as large as that field.", "The anisotropy is for 0 K, and includes the dipolar energy. We haven't tested the orbital moments against measurements.", "An element's sites are numbered as they come in the structure.", "The remaining notes are on the crystal's structure and ground state.", "r²SCAN puts the magnetic metals Cr, Fe and Co too low in energy beside many of their compounds, so one that has been made can seem unstable, most of all where that element is among its competing phases.", "r²SCAN can give a metal moments that are too large, or that the real one lacks, and can choose the wrong order."], "caution": "The crystal's structure or ground state is in some doubt; see the notes after the results.", "values": {"anisotropy_constant_MJ_per_m3": 1.93, "anisotropy_energy_meV_per_magnetic_atom": 0.3, "easy_axis": "c", "direction_is_clear_of_the_k_point_error": true, "anisotropy_field_T": 7.2, "magnetic_hardness_parameter": 2.32, "bound_on_the_energy_product_kJ_per_m3": 90, "spin_magnetisation_T": 0.67, "orbital_moments_μB": {"spins along c": {"Y1": -0.006, "Y2": -0.016, "Co1": 0.114, "Co2": 0.095, "Ni": 0.046}, "spins along a": {"Y1": -0.015, "Y2": -0.015, "Co1": 0.098, "Co2": 0.086, "Ni": 0.045}}}, "structure": {"cell": {"a": 4.929, "c": 24.78}, "sites": [["Y", "3a", 0, 0, 0], ["Y", "6c", 0, 0, 0.14], ["Co", "3b", 0, 0, 0.5], ["Co", "18h", 0.1692, 0.8308, 0.2524], ["Ni", "6c", 0, 0, 0.3316]], "relaxed_in": "r²SCAN", "starting_structure": "a calculated one from the Open Quantum Materials Database"}, "ground_state": {"method": "r²SCAN", "program": "dft", "energy_above_hull_meV_per_atom": 53, "magnetic_order": "ferromagnetic", "kind_of_order_is_decided_in_this_method": false}, "notes_on_the_results": {"notes": ["Spin–orbit coupling is added to the collinear state by second variation. In r²SCAN the spin moments within atomic spheres are Y1 −0.20, Y2 −0.29, Co1 1.59, Co2 1.72, Ni 0.50 μB. The magnetic atoms are taken to be those of Co1 and Co2.", "The easy axis is c. Spins at right angles to it, along a, cost 0.300 meV per magnetic atom more, so K = 1.93 MJ/m³, to within about 0.04 from the k-points and how they are summed.", "In meV per magnetic atom, the energy along a less that along c is made of +0.306 from spin–orbit coupling in second variation with smearing, −0.002 from removing the smearing and −0.005 from the dipolar fields between the atoms (without a sample's shape). Half the change in each element's spin–orbit energy is Y +0.009, Co +0.198, Ni +0.094. That splits what two elements cause together equally between them, and would add up to the first part if second order were exact.", "Orbital moments are means over a site's atoms, projected on orthogonalised (Löwdin) atomic orbitals, in second variation, and positive where parallel to the atom's spin.", "The dipolar part is summed over the spin density of the run without spin–orbit coupling. It leaves out each atom's field on itself, taking an atom to be all the points that lie nearest to it. With touching spheres as the atoms, it would be −0.004 meV per magnetic atom, in place of −0.005.", "In its projected form, r²SCAN sees the spin density only along the direction that is being tested, so a tilt of the spins away from that direction has no exchange field. Symmetry lets the spins cant when they lie along some of these directions. The projected form leaves out the energy of that canting, which can exceed the whole anisotropy, and reverse its sign.", "The finest k-mesh has 2,048 points. The directions' energies are summed on it by tetrahedra, which have no smearing but converge more slowly with the k-mesh. The density, the spin and orbital moments and the elements' shares have a Gaussian smearing of 0.1 eV. The PAW data and the cutoff, of 561 eV, are the defaults of the DFT code.", "The remaining notes are on the crystal's structure and ground state.", "The magnetic order is undecided, since the lowest states are too close to rank with confidence."]}, "run_times": {"this_property": ["r²SCAN single point (12 atoms, 256 k-points, spin-polarised): 38 s on 4 vCPUs (Intel Xeon).", "NumPy and SciPy, dipolar sum over the spin density: 6 s on 4 vCPUs (Intel Xeon).", "r²SCAN single point with force-theorem magnetic anisotropy, continued from the converged state (12 atoms, 256 k-points, 2,048-point k-mesh for the non-self-consistent bands, spin-polarised): 4.8 min on 4 vCPUs (Intel Xeon).", "Together these used 22 vCPU-minutes."]}}